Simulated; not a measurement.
{"formula": "InGaN2", "space_group": "I-42d", "property": "point defect", "of": {"defect": "interstitial H"}, "method": {"name": "r²SCAN supercell at one k-point, searched from several starting structures in PBEsol, corrected for its size, and set against HSE06's band edges", "program": "VASP 6.6.1, with our DFT code for the band edges and the permittivity, and pydefect 0.10.1 for the correction", "known_error": "Hydrogen's levels were 0.07 eV from measured ones on average in eight semiconductors; formation energies were 0.5 eV off for Schottky and Frenkel pairs, nearly all in halides, and a like calculation of neutral oxygen vacancies was 0.8 eV off."}, "notes": ["Charges from +1 to −1 were calculated, in a supercell of 64 atoms whose images lie 9.5 Å apart. There, at one mean-value k-point, away from Γ, VASP relaxed ten defect structures with PBEsol, and then, with r²SCAN, the best at each charge that the defect held. A relaxation stops, often at its first step in the second functional, once it is predicted to gain under 4 meV more in the first or 8 meV in the second, and that gain is counted. One that runs out of steps may have up to 50 meV left. The size correction (after Kumagai and Oba) uses a static permittivity of 12.0 to 12.3 by axis.", "Only its likeliest places were calculated, so a lower one may have been missed. Only the nearest neighbours are listed, so longer bonds may be left out."], "caution": "Some of these results are doubtful; see the notes after them.", "structure": {"cell": {"a": 4.771, "c": 9.364}, "sites": [["In", "4a", 0, 0, 0], ["Ga", "4b", 0, 0, 0.5], ["N", "8d", 0.2863, 0.25, 0.125]], "relaxed_in": "r²SCAN", "starting_structure": "a calculated one from the Alexandria database"}, "values": {"host_band_gap_eV": 1.5, "stable_charges": [1, 0], "transition_levels": [{"charges": "+1/0", "above_valence_band_eV": 1.49, "below_conduction_band_eV": 0.01, "kind": "shallow donor"}], "formation_energy_with_fermi_level_at_valence_band_top_eV": {"+1": -0.13, "0": 1.35}, "formation_energy_with_fermi_level_in_mid_gap_eV": 0.62, "growth_for_these_energies": {"favours_the_defect": "most", "chemical_potentials_from_elements_at_0_K_eV": {"H": -0.71}, "in_equilibrium_with": ["H₂ gas at 1000 K and 1 bar"]}}, "ground_state": {"method": "r²SCAN", "program": "our DFT code", "energy_above_hull_meV_per_atom": 33, "magnetic_order": "none"}, "notes_on_the_results": {"notes": ["Aligned by the mean electrostatic potential, HSE06's valence-band top lies 0.52 eV below r²SCAN's, and its conduction-band bottom 0.20 eV above r²SCAN's, whose gap is 0.78 eV with the supercell's settings. Unless it is said below, a deep level stays put while those edges move, so its depth changes by that edge's shift.", "The level (+1/0) is shallow: no deeper state of its electron was found by a search that began in PBEsol, and a hydrogen-like model with a calculated band mass of 0.11 free-electron masses binds it by roughly 0.01 eV.", "At a charge of +1, it has 1 N at 1.04 Å.", "With the Fermi level at the valence-band top, the formation energy is 4.71 eV at a charge of −1. By these runs that charge is never stable, and in a larger cell the defect may not keep it.", "H₂ is taken as no richer than at 1000 K and 1 bar, and all else is at 0 K. With the Fermi level less than 0.13 eV above the valence-band top its energy is below zero, so it would form until it had pushed the Fermi level back.", "The remaining notes are on the crystal's structure and ground state.", "At its size, the gap in r²SCAN is typically 20 to 40% too narrow, by our tests, and can be under half the real one."]}, "run_times": {"this_property": ["Our DFT code, r²SCAN single point (8 atoms, 5×5×5 k-mesh): 7 s on 4 vCPUs (AMD EPYC).", "Our DFT code, HSE06 single point (8 atoms, 147 k-points): 8.5 min on 16 vCPUs (AMD EPYC).", "Our DFT code, r²SCAN single point with band energies (8 atoms, 6×6×6 k-mesh, bands at 4 k-points): 8 s on 4 vCPUs (AMD EPYC).", "Our DFT code, r²SCAN DFPT Γ-point phonons, permittivity and Born charges with their ground state (8 atoms, 400 k-points, further k-points of its own for the field's response): 30 s on 16 vCPUs (AMD EPYC).", "pydefect, finite-size charge corrections, 10 runs: 2 to 3 s each on 4 vCPUs (AMD EPYC), summing to 29 s.", "Its runs, timed or not, include those on the perfect crystal, and any on an element, but not those behind its hull of competing phases."]}}